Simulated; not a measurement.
{"film": "amorphous MgSiO₃", "guest": "Be", "charge": "+2", "method": "Plane-wave PAW DFT in our DFT code, at Γ, in fixed periodic cells with one added atom of the guest. Many starts were proposed by a learned potential, and r²SCAN found every structure here, with a cutoff of 330 eV, coarse grids and a held total spin. Energies are single points at those structures, with a free spin and the program's search for lower electronic states, in r²SCAN, r²SCAN+rVV10 and PBEsol at 570 eV, and in HSE06 and DD-PBE0 at 510 eV. (The cutoffs are smooth, and the program's warnings quote their upper ends, 10% higher.) Another method may prefer another site, spin or path than r²SCAN's. DD-PBE0 is PBE0 with 1/ε∞ of exact exchange, here 0.4. A full shell with a wide gap was tested for a magnetic state only in r²SCAN. There is no spin–orbit coupling, and no thermal or zero-point term. A cell's highest filled and lowest empty Kohn–Sham levels are given where they lie at the guest, shifted for its images, which can put them outside the gap.", "cells": "The film is modelled by 5 periodic cells, with no surface, which were chosen from 8 for a low energy and a wide gap. They were quenched from the melt, with springs to keep hot anions from pairing: 5 by the learned potential NEP89, under 1 GPa, at a median of about 9 K/ps. The learned potential PET-MAD-S 1.6 then annealed each briefly and kept whichever of 210 or more local disturbances lowered it, and r²SCAN+rVV10 relaxed it to zero stress. This record uses 2 of them.", "check_against_measurements": "This film and charge haven't been checked. In the method's main check, which it missed, singly charged ions' barriers in SiO₂ and As₂Se₃ were about a quarter too low. Six looser comparisons were from 56% too low to 31% too high, and four disputed or doubtful measurements were missed by factors of 2 to 9.", "known_errors": "Cells' barriers scatter by a median 21% of their mean. A missed chain leaves a barrier too high, and a missed site too low. Searched twice as hard from another seed, 11 barriers under 2.8 eV moved by a mean of 7% (37% at worst). Higher ones are usually too high: 11 moved by a mean of 12% (39% at worst), mostly downwards. The RPA, at r²SCAN's structures, differed from 113 full shells' barriers by a mean of 4%, and VASP's r²SCAN from 14 barriers by 1%. In cells four times as large, 9 barriers at charge +1 moved by a mean of 1.4%, and 3 other saddles weren't found again. Real films have rarer and deeper traps, and other defects, than a few small cells do.", "film_alone": {"atoms_in_a_cell": {"Mg": 22, "O": 66, "Si": 22}, "density_g_per_cm3": 2.81, "r²SCAN_permittivity_at_Γ_as_a_median_of_three_cells": {"static": 7.14, "optical": 2.53}, "gap_at_Γ_eV": {"r²SCAN": 4.49, "r²SCAN+rVV10": 4.39, "PBEsol": 3.8, "HSE06": 5.57, "DD-PBE0": 7.84}}, "definitions": "A cell's barrier is the highest top on the lowest chain of hops found that takes the guest from its lowest site to a site at least 10 Å away, and counts from the lowest site. The search, in r²SCAN, pulled the guest from the low sites in many directions, ran elastic bands between some of them, converged the saddles that mattered, and relaxed to both sides of each. The other methods were run only at the first site and r²SCAN's one or two highest tops, so they can miss their own highest. It's that atom's own barrier, with no field and no other defect. The charge is the whole cell's, and the barrier has no correction for its images. The film's strain energy is that of its atoms as they stand, with the guest taken away, over the untouched film. Its lasting change compares the last site with the first, each emptied and relaxed. Two of the film's atoms count as bonded up to 0.33 Å over their covalent radii's sum, unless both are Si, Ge, B or P and they share two or more N, O or C neighbours. A bond is listed as broken or made only if their distance also changes by over 0.5 Å, and a metal's contacts with metals, Si or Ge aren't listed.", "this_charge's_mean_energy_over_the_stablest_at_mid-gap_eV": {"r²SCAN": 0.0, "HSE06": 0.0}, "mean_barrier_eV": {"r²SCAN": 2.93, "r²SCAN+rVV10": 2.92, "PBEsol": 2.71, "HSE06": 2.92, "DD-PBE0": 2.97}, "methods_spread_percent_of_r²SCAN's": 9, "methods_agree_on_the_cells'_order": true, "rates": {"about": "log₁₀ of the rate a second of such a move, from each method's mean barrier, with an assumed prefactor of 10¹³ a second, no field, and the film and the charge unchanged. An error of 0.2 eV is 1.5 powers of ten at 400 °C.", "100 °C": {"r²SCAN": -26.6, "r²SCAN+rVV10": -26.4, "PBEsol": -23.6, "HSE06": -26.4, "DD-PBE0": -27.1, "r²SCAN's_slowest_and_fastest_cells": [-31.8, -21.2]}, "400 °C": {"r²SCAN": -8.9, "r²SCAN+rVV10": -8.9, "PBEsol": -7.3, "HSE06": -8.9, "DD-PBE0": -9.2, "r²SCAN's_slowest_and_fastest_cells": [-11.9, -5.9]}}, "by_cell": {"cell 1": {"search": "5 paths that a learned potential proposed, 260 pulls and 10 bands met 183 sites and 46 converged saddles, in 11,944 force calls, of which the last 3,816 gained little or nothing.", "barrier_eV": {"r²SCAN": 2.53, "r²SCAN+rVV10": 2.52, "PBEsol": 2.33, "HSE06": 2.57, "DD-PBE0": 2.63}, "r²SCAN": {"lowest_site": {"film's_bonds_changed": {"broken": {"Mg–O": 7}, "made": {"Mg–O": 6}}, "neighbours_Å": "O 1.52, O 1.53, O 1.53", "guest's_Bader_charge_e": 1.76, "cell's_moment_μB": 0, "film's_strain_energy_eV": 3.63, "atoms_within_3.6_Å_of_the_guest_xyz": "O -0.22 -0.23 -1.48; O 0.07 1.46 0.45; O 0.57 -0.94 1.07; Si 1.86 -0.36 1.93; Si -1.21 2.13 1.21; Mg -1.55 1.35 -1.84; O -1.71 -2.12 0.63; Si 0.62 -1.23 -2.46; Mg 1.96 2.11 0.03; Mg 1.32 -2.71 0.33; O -2.95 -0.30 -0.80; O 2.63 0.94 1.43; O -1.57 1.19 2.50; Mg -1.32 -0.93 2.75; O -2.33 2.22 -0.02; O 1.24 -2.50 -1.70; O 0.24 2.60 -2.21; Si -3.02 -1.82 -0.34; O 1.83 -0.25 -3.03"}, "highest_top": {"distance_from_the_lowest_site_Å": 4.1, "film's_bonds_changed_since_then": {"broken": {"Mg–O": 4}, "made": {"Mg–O": 5}}, "neighbours_Å": "O 1.54, O 1.62, O 1.86, Mg 2.67", "guest's_Bader_charge_e": 1.77, "cell's_moment_μB": 0, "film's_strain_energy_eV": 5.43, "atoms_within_3.6_Å_of_the_guest_xyz": "O -1.36 0.72 -0.01; O 0.28 -0.93 1.30; O 1.55 0.30 -0.99; O -0.59 -1.32 -1.85; Mg -0.08 0.43 -2.63; O 1.33 1.59 1.85; Si 1.31 -2.22 1.18; Mg -0.68 -0.07 2.77; Si -0.61 -2.63 -0.97; Mg 2.67 0.66 0.86; O 0.76 -2.95 -0.15; Si -2.61 1.59 -0.69; O 2.69 -1.37 0.84; O -1.94 -2.52 0.03; Si 2.61 -0.27 -2.14; O -0.02 2.36 -2.57"}, "hops": [{"top_eV": 2.16, "neighbours_at_the_top_Å": "O 1.49, O 1.58, O 1.79, O 2.03", "next_site_eV": 1.05, "neighbours_there_Å": "O 1.62, O 1.65, O 1.68, O 1.80", "guest_moves_Å": 3.5, "film's_largest_move_Å": 1.0, "lesser_sites_passed": 3}, {"top_eV": 2.53, "neighbours_at_the_top_Å": "O 1.54, O 1.62, O 1.86, Mg 2.67", "next_site_eV": 0.99, "neighbours_there_Å": "O 1.55, O 1.64, O 1.64", "guest_moves_Å": 2.2, "film's_largest_move_Å": 2.0, "lesser_sites_passed": 1}, {"top_eV": 2.12, "neighbours_at_the_top_Å": "O 1.51, O 1.55, O 2.18", "next_site_eV": 1.43, "neighbours_there_Å": "O 1.56, O 1.57, O 1.59", "guest_moves_Å": 2.4, "film's_largest_move_Å": 1.8, "lesser_sites_passed": 3}, {"top_eV": 2.34, "neighbours_at_the_top_Å": "O 1.55, O 1.56, O 1.71", "next_site_eV": 1.2, "neighbours_there_Å": "O 1.58, O 1.63, O 1.69, O 1.71", "guest_moves_Å": 1.9, "film's_largest_move_Å": 1.6, "lesser_sites_passed": 2}, {"top_eV": 2.2, "neighbours_at_the_top_Å": "O 1.49, O 1.57, O 1.65, O 2.15, Mg 2.24", "next_site_eV": 1.27, "neighbours_there_Å": "O 1.53, O 1.64, O 1.64, O 1.73", "guest_moves_Å": 2.1, "film's_largest_move_Å": 0.9, "lesser_sites_passed": 1}, {"top_eV": 2.42, "neighbours_at_the_top_Å": "O 1.53, O 1.69, O 1.69, O 2.09", "next_site_eV": 1.62, "neighbours_there_Å": "O 1.56, O 1.60, O 1.62, O 1.82, Mg 2.34", "guest_moves_Å": 3.7, "film's_largest_move_Å": 1.5, "lesser_sites_passed": 3}], "film's_bonds_changed_at_the_end": {"broken": {"Mg–O": 10}, "made": {"Mg–O": 10}}, "lasting_change_in_the_film_eV": -0.07}}, "cell 2": {"search": "8 paths that a learned potential proposed, 1078 pulls (10 of them drawing together atoms of the film that had lost a bond) and 20 bands met 501 sites and 105 converged saddles, in 46,690 force calls, of which the last 7,725 gained little or nothing. It had gone on from a lower site that was found after it first ended.", "barrier_eV": {"r²SCAN": 3.32, "r²SCAN+rVV10": 3.32, "PBEsol": 3.1, "HSE06": 3.27, "DD-PBE0": 3.31}, "r²SCAN": {"lowest_site": {"film's_bonds_changed": {"broken": {"Mg–O": 22, "Si–O": 1}, "made": {"Mg–O": 20, "Si–O": 1}}, "neighbours_Å": "O 1.54, O 1.56, O 1.61", "guest's_Bader_charge_e": 1.77, "cell's_moment_μB": 0, "film's_strain_energy_eV": 4.35, "atoms_within_3.6_Å_of_the_guest_xyz": "O 0.28 0.33 1.48; O 0.17 1.03 -1.16; O -0.58 -1.41 -0.51; Mg -1.56 -0.58 -2.18; Si 1.64 0.23 2.34; Si -0.85 -2.89 0.15; Si 1.00 2.19 -1.93; O 0.47 -1.13 -2.98; O -2.86 1.20 -0.92; O -1.47 -2.58 1.63; O 2.23 -1.30 2.21"}, "highest_top": {"distance_from_the_lowest_site_Å": 1.9, "film's_bonds_changed_since_then": {"broken": {"Mg–O": 5}, "made": {"Mg–O": 1}}, "neighbours_Å": "O 1.59, O 1.62, O 1.72, O 2.19", "guest's_Bader_charge_e": 1.77, "cell's_moment_μB": 0, "film's_strain_energy_eV": 5.35, "atoms_within_3.6_Å_of_the_guest_xyz": "O -1.20 0.13 -1.04; O 1.38 0.38 0.76; O -0.14 -1.71 0.03; Si -1.63 -1.35 -0.51; O -0.63 1.80 1.08; Si 0.87 1.80 1.61; Si 2.70 -0.62 0.83; O -2.53 -1.22 0.87; O 2.92 -1.09 -0.66; Mg -1.98 1.40 -2.37; Si -2.08 -1.26 2.48; O -0.73 -2.12 2.72; O 0.93 1.36 3.15; O -0.71 2.81 -2.09"}, "hops": [{"top_eV": 3.32, "neighbours_at_the_top_Å": "O 1.59, O 1.62, O 1.72, O 2.19", "next_site_eV": 2.74, "neighbours_there_Å": "O 1.58, O 1.60, O 1.62", "guest_moves_Å": 3.1, "film's_largest_move_Å": 2.3, "lesser_sites_passed": 3}, {"top_eV": 3.12, "neighbours_at_the_top_Å": "O 1.55, O 1.67, O 1.75", "next_site_eV": 1.7, "neighbours_there_Å": "O 1.53, O 1.65, O 1.68, O 1.82", "guest_moves_Å": 1.6, "film's_largest_move_Å": 1.8, "lesser_sites_passed": 2}, {"top_eV": 2.77, "neighbours_at_the_top_Å": "O 1.53, O 1.61, O 1.71, O 2.01", "next_site_eV": 2.17, "neighbours_there_Å": "O 1.56, O 1.61, O 1.63", "guest_moves_Å": 2.4, "film's_largest_move_Å": 1.6, "lesser_sites_passed": 1}, {"top_eV": 3.19, "neighbours_at_the_top_Å": "O 1.65, O 1.66, O 1.67, O 1.87", "next_site_eV": 2.8, "neighbours_there_Å": "O 1.60, O 1.60, O 1.60", "guest_moves_Å": 2.0, "film's_largest_move_Å": 2.1, "lesser_sites_passed": 2}, {"top_eV": 2.99, "top_is": "the highest point of a pull or a band, as no saddle converged", "neighbours_at_the_top_Å": "O 1.61, O 1.61, O 1.65", "next_site_eV": 1.83, "neighbours_there_Å": "O 1.52, O 1.62, O 1.71", "guest_moves_Å": 1.2, "film's_largest_move_Å": 1.8, "lesser_sites_passed": 1}, {"top_eV": 2.02, "neighbours_at_the_top_Å": "O 1.46, O 1.51", "next_site_eV": 0.0, "neighbours_there_Å": "O 1.54, O 1.56, O 1.61", "guest_moves_Å": 2.1, "film's_largest_move_Å": 1.1}], "film's_bonds_changed_at_the_end": "none", "lasting_change_in_the_film_eV": 0.0}}}, "run_times": ["further relaxations at one charge, in r²SCAN at the searches' cutoff, in our DFT code, 2 runs (111 atoms): 65 to 86 s each on one H100.", "a stretch of the search for hops, in r²SCAN at the searches' cutoff, in our DFT code, 7 runs (111 atoms): 304 to 2,517 s each on one H100.", "searches for saddles and their ends with a learned potential, and not DFT, 6 runs (111 atoms): 248 to 744 s each on one shared H100.", "saddles from proposed paths, in r²SCAN at the searches' cutoff, in our DFT code, 3 runs (111 atoms): 59 to 90 s each on one H100.", "bands that could complete a lower chain, in r²SCAN at the searches' cutoff, in our DFT code (111 atoms): 69 s on one H100.", "single points in r²SCAN, with the search for lower states, in our DFT code, 9 runs (110 to 111 atoms): 86 to 369 s each on 8 vCPUs (AMD EPYC 9755).", "single points in r²SCAN, then r²SCAN+rVV10, then PBEsol, with the search for lower states, in our DFT code, 6 runs (111 atoms): 74 to 170 s each on 8 vCPUs (AMD EPYC 9755).", "single points in HSE06, then DD-PBE0, with the search for lower states, in our DFT code, 3 runs (111 atoms): 15 to 22 s each on one H100.", "relaxations of the film with the guest taken out, in r²SCAN at the searches' cutoff, in our DFT code, 3 runs (110 atoms): 188 to 654 s each on 4 vCPUs (AMD EPYC 9755).", "single points in HSE06, then DD-PBE0, with the search for lower states, in our DFT code, 3 runs (111 atoms): 193 to 454 s each on 16 vCPUs (AMD EPYC 9755, Intel Xeon 6975P-C)."]}